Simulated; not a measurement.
{"series": "GaN with 16 X on cation sites, in a cell of 48 formula units, as a film at +3% strain", "what_changes": "the element X", "about": "These values are gathered from the members' own records, and the series may have further members that aren't given here. A pair of members is compared in the methods that have both. The methods disagree on it if two put it in opposite orders, each by more than any stated margin, and it's otherwise too close to tell if one is within that margin. Signs are counted likewise. A percentage is null where the mean size is within the margin. Agreement between methods doesn't show that they're right.", "quantities": [{"quantity": "the wurtzite phase's gap, in eV", "methods_and_checks": ["DFT, from structures that the learned potential PET-MAD proposed. Each semilocal functional has its own relaxations, and any other method is a single point on those of r²SCAN+rVV10. A film is a bulk cell, strained from its own composition's stress-free wurtzite phase. The gap counts a defect's level. The nearest checks against measurements follow. The HSE06 gap, against AlScN, AlBN, AlYN and ZnMgO films: 12% off on 13 values (mark 10%); the changes are 39% off; 7 of 8 go the right way. This missed our marks."], "members": [{"member": "Sc", "r²SCAN+rVV10": 2.46, "r²SCAN": 2.48, "PBEsol": 2.03, "LDA": 2.21, "HSE06": 3.25}, {"member": "Y", "r²SCAN+rVV10": 1.89, "r²SCAN": 1.91, "PBEsol": 1.5, "LDA": 1.65, "HSE06": 2.66}, {"member": "Gd", "r²SCAN+rVV10": 1.84, "r²SCAN": 1.84, "PBEsol": 1.44, "LDA": 1.6, "HSE06": 2.6}, {"member": "La", "r²SCAN+rVV10": 1.47, "r²SCAN": 1.52, "PBEsol": 1.1, "LDA": 1.18, "HSE06": 2.24}, {"member": "Lu", "r²SCAN+rVV10": 1.94, "r²SCAN": 1.96, "PBEsol": 1.53, "LDA": 1.72, "HSE06": 2.75}, {"member": "In", "r²SCAN+rVV10": 1.07, "r²SCAN": 1.06, "PBEsol": 0.69, "LDA": 0.87, "HSE06": 1.86}], "agreement": {"margin": 0.03, "all methods": {"on_each_member's_sign": {"agree": 6, "disagree": 0}, "on_each_pair's_order": {"agree": 14, "disagree": 0, "too_close_to_tell": 1}}, "r²SCAN against r²SCAN+rVV10": {"on_each_member's_sign": {"agree": 6, "disagree": 0}, "on_each_pair's_order": {"agree": 15, "disagree": 0}, "mean_difference": 0.0167, "mean_absolute_difference_as_percent_of_the_mean_size": 1.1, "mean_absolute_difference_in_changes_between_members_as_percent_of_their_mean_size": 4.3}, "PBEsol against r²SCAN+rVV10": {"on_each_member's_sign": {"agree": 6, "disagree": 0}, "on_each_pair's_order": {"agree": 14, "disagree": 0, "too_close_to_tell": 1}, "mean_difference": -0.397, "mean_absolute_difference_as_percent_of_the_mean_size": 22.3, "mean_absolute_difference_in_changes_between_members_as_percent_of_their_mean_size": 4.8}, "LDA against r²SCAN+rVV10": {"on_each_member's_sign": {"agree": 6, "disagree": 0}, "on_each_pair's_order": {"agree": 15, "disagree": 0}, "mean_difference": -0.24, "mean_absolute_difference_as_percent_of_the_mean_size": 13.5, "mean_absolute_difference_in_changes_between_members_as_percent_of_their_mean_size": 6.4}, "HSE06 against r²SCAN+rVV10": {"on_each_member's_sign": {"agree": 6, "disagree": 0}, "on_each_pair's_order": {"agree": 15, "disagree": 0}, "mean_difference": 0.782, "mean_absolute_difference_as_percent_of_the_mean_size": 44.0, "mean_absolute_difference_in_changes_between_members_as_percent_of_their_mean_size": 3.9}}}, {"quantity": "the barrier to uniform reversal by the layered hexagonal structure, in meV per formula unit", "methods_and_checks": ["DFT, from structures that the learned potential PET-MAD proposed. Each semilocal functional has its own relaxations, and any other method is a single point on those of r²SCAN+rVV10. A film is a bulk cell, strained from its own composition's stress-free wurtzite phase. A barrier is its top over the starting state, so it leaves out the larger climb from any lower structure on the way. Barriers have no measured values. The nearest checks against measurements follow, for r²SCAN+rVV10. The steepest slope of a uniform reversal's energy against its polarisation, in stress-free cells, against alloy films' coercive fields: 4.0 times as large on 9 values (mark 50%). This missed our marks. In clamped AlScN it's 6 times. Films switch by nuclei and moving walls. That slope's relative changes, against those of coercive fields: the changes are 39% off; 12 of 14 go the right way. This met our marks."], "members": [{"member": "Sc", "r²SCAN+rVV10": 174.6, "r²SCAN": 184.2, "PBEsol": 158.7, "LDA": 159.6, "HSE06": 186.2}, {"member": "Y", "r²SCAN+rVV10": 220.6, "r²SCAN": 224.9, "PBEsol": 199.1, "LDA": 207.2, "HSE06": 225.8}, {"member": "Gd", "r²SCAN+rVV10": 249.3, "r²SCAN": 249.8, "PBEsol": 226.9, "LDA": 237.5, "HSE06": 257.3}, {"member": "La", "note": "No value, as the reversed state had 1 of its 24 columns turn back."}, {"member": "Lu", "r²SCAN+rVV10": 210.5, "r²SCAN": 218.2, "PBEsol": 193.9, "LDA": 199.3, "HSE06": 232.6}, {"member": "In", "r²SCAN+rVV10": 379.2, "r²SCAN": 381.4, "PBEsol": 366.5, "LDA": 382.9, "HSE06": 391.0}], "agreement": {"margin": 2.0, "all methods": {"on_each_member's_sign": {"agree": 5, "disagree": 0}, "on_each_pair's_order": {"agree": 9, "disagree": 1}}, "r²SCAN against r²SCAN+rVV10": {"on_each_member's_sign": {"agree": 5, "disagree": 0}, "on_each_pair's_order": {"agree": 10, "disagree": 0}, "mean_difference": 4.86, "mean_absolute_difference_as_percent_of_the_mean_size": 2.0, "mean_absolute_difference_in_changes_between_members_as_percent_of_their_mean_size": 5.3}, "PBEsol against r²SCAN+rVV10": {"on_each_member's_sign": {"agree": 5, "disagree": 0}, "on_each_pair's_order": {"agree": 10, "disagree": 0}, "mean_difference": -17.8, "mean_absolute_difference_as_percent_of_the_mean_size": 7.2, "mean_absolute_difference_in_changes_between_members_as_percent_of_their_mean_size": 5.6}, "LDA against r²SCAN+rVV10": {"on_each_member's_sign": {"agree": 5, "disagree": 0}, "on_each_pair's_order": {"agree": 10, "disagree": 0}, "mean_difference": -9.54, "mean_absolute_difference_as_percent_of_the_mean_size": 4.5, "mean_absolute_difference_in_changes_between_members_as_percent_of_their_mean_size": 8.8}, "HSE06 against r²SCAN+rVV10": {"on_each_member's_sign": {"agree": 5, "disagree": 0}, "on_each_pair's_order": {"agree": 9, "disagree": 1}, "mean_difference": 11.7, "mean_absolute_difference_as_percent_of_the_mean_size": 4.8, "mean_absolute_difference_in_changes_between_members_as_percent_of_their_mean_size": 8.4}}}, {"quantity": "the barrier on the lowest free path found, in meV per formula unit", "methods_and_checks": ["DFT, from structures that the learned potential PET-MAD proposed. Each semilocal functional has its own relaxations, and any other method is a single point on those of r²SCAN+rVV10. A film is a bulk cell, strained from its own composition's stress-free wurtzite phase. A barrier is its top over the starting state, so it leaves out the larger climb from any lower structure on the way. On a free path the rows of atoms needn't reverse in step, so its barrier depends on the cell's size. The main method is r²SCAN+rVV10. The other methods have only the saddle that is highest in the main one. Barriers have no measured values. The nearest checks against measurements follow, for r²SCAN+rVV10. The steepest slope of a uniform reversal's energy against its polarisation, in stress-free cells, against alloy films' coercive fields: 4.0 times as large on 9 values (mark 50%). This missed our marks. In clamped AlScN it's 6 times. Films switch by nuclei and moving walls. That slope's relative changes, against those of coercive fields: the changes are 39% off; 12 of 14 go the right way. This met our marks."], "members": [{"member": "Sc", "r²SCAN+rVV10": 63.3, "r²SCAN": 62.0, "PBEsol": 59.2, "LDA": 61.0, "HSE06": 61.5}, {"member": "Y", "r²SCAN+rVV10": 48.6, "r²SCAN": 45.5, "PBEsol": 46.1, "LDA": 49.1, "HSE06": 44.1}, {"member": "Gd", "r²SCAN+rVV10": 48.0, "r²SCAN": 44.3, "PBEsol": 45.4, "LDA": 48.9, "HSE06": 41.8}, {"member": "La", "note": "No value, for a reason that its own record gives."}, {"member": "Lu", "r²SCAN+rVV10": 62.6, "r²SCAN": 59.4, "PBEsol": 58.9, "LDA": 62.9, "HSE06": 57.0}, {"member": "In", "r²SCAN+rVV10": 96.3, "r²SCAN": 91.0, "PBEsol": 89.8, "LDA": 96.0, "HSE06": 89.2}], "agreement": {"margin": 2.0, "all methods": {"on_each_member's_sign": {"agree": 5, "disagree": 0}, "on_each_pair's_order": {"agree": 8, "disagree": 0, "too_close_to_tell": 2}}, "r²SCAN against r²SCAN+rVV10": {"on_each_member's_sign": {"agree": 5, "disagree": 0}, "on_each_pair's_order": {"agree": 8, "disagree": 0, "too_close_to_tell": 2}, "mean_difference": -3.32, "mean_absolute_difference_as_percent_of_the_mean_size": 5.2, "mean_absolute_difference_in_changes_between_members_as_percent_of_their_mean_size": 7.7}, "PBEsol against r²SCAN+rVV10": {"on_each_member's_sign": {"agree": 5, "disagree": 0}, "on_each_pair's_order": {"agree": 8, "disagree": 0, "too_close_to_tell": 2}, "mean_difference": -3.88, "mean_absolute_difference_as_percent_of_the_mean_size": 6.1, "mean_absolute_difference_in_changes_between_members_as_percent_of_their_mean_size": 8.5}, "LDA against r²SCAN+rVV10": {"on_each_member's_sign": {"agree": 5, "disagree": 0}, "on_each_pair's_order": {"agree": 8, "disagree": 0, "too_close_to_tell": 2}, "mean_difference": -0.18, "mean_absolute_difference_as_percent_of_the_mean_size": 1.3, "mean_absolute_difference_in_changes_between_members_as_percent_of_their_mean_size": 6.5}, "HSE06 against r²SCAN+rVV10": {"on_each_member's_sign": {"agree": 5, "disagree": 0}, "on_each_pair's_order": {"agree": 8, "disagree": 0, "too_close_to_tell": 2}, "mean_difference": -5.04, "mean_absolute_difference_as_percent_of_the_mean_size": 7.9, "mean_absolute_difference_in_changes_between_members_as_percent_of_their_mean_size": 11.1}}}, {"quantity": "the polarisation that reverses by the layered hexagonal structure, in μC/cm²", "methods_and_checks": ["DFT, from structures that the learned potential PET-MAD proposed. Each semilocal functional has its own relaxations, and any other method is a single point on those of r²SCAN+rVV10. A film is a bulk cell, strained from its own composition's stress-free wurtzite phase. The nearest checks against measurements follow, for r²SCAN+rVV10. The polarisation, against the remanent one of AlScN, AlBN, AlYN, AlGdN, GaScN and ZnMgO films: 7% off on 15 values (mark 10%); the changes are 37% off; 6 of 6 go the right way. This met our marks."], "members": [{"member": "Sc", "r²SCAN+rVV10": 99.2, "r²SCAN": 100.4, "PBEsol": 99.4, "LDA": 99.9}, {"member": "Y", "r²SCAN+rVV10": 90.4, "r²SCAN": 90.9, "PBEsol": 90.0, "LDA": 91.2}, {"member": "Gd", "r²SCAN+rVV10": 93.0, "r²SCAN": 93.3, "PBEsol": 92.5, "LDA": 93.9}, {"member": "La", "note": "No value, as the reversed state had 1 of its 24 columns turn back."}, {"member": "Lu", "r²SCAN+rVV10": 94.9, "r²SCAN": 95.6, "PBEsol": 95.1, "LDA": 96.4}, {"member": "In", "r²SCAN+rVV10": 112.5, "r²SCAN": 112.3, "PBEsol": 112.8, "LDA": 114.9}], "agreement": {"margin": 0.3, "all methods": {"on_each_member's_sign": {"agree": 5, "disagree": 0}, "on_each_pair's_order": {"agree": 10, "disagree": 0}}, "r²SCAN against r²SCAN+rVV10": {"on_each_member's_sign": {"agree": 5, "disagree": 0}, "on_each_pair's_order": {"agree": 10, "disagree": 0}, "mean_difference": 0.5, "mean_absolute_difference_as_percent_of_the_mean_size": 0.6, "mean_absolute_difference_in_changes_between_members_as_percent_of_their_mean_size": 6.3}, "PBEsol against r²SCAN+rVV10": {"on_each_member's_sign": {"agree": 5, "disagree": 0}, "on_each_pair's_order": {"agree": 10, "disagree": 0}, "mean_difference": -0.04, "mean_absolute_difference_as_percent_of_the_mean_size": 0.3, "mean_absolute_difference_in_changes_between_members_as_percent_of_their_mean_size": 4.4}, "LDA against r²SCAN+rVV10": {"on_each_member's_sign": {"agree": 5, "disagree": 0}, "on_each_pair's_order": {"agree": 10, "disagree": 0}, "mean_difference": 1.26, "mean_absolute_difference_as_percent_of_the_mean_size": 1.3, "mean_absolute_difference_in_changes_between_members_as_percent_of_their_mean_size": 8.1}}}]}